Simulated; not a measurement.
{"formula": "Mg2Pt9In", "space_group": "P4/mmm", "property": "plasma frequency and Fermi velocity", "method": {"name": "r²SCAN", "program": "The DFT code and BoltzTraP2 26.3.1", "known_error": "In our tests on 28 metals, its plasma frequencies missed the measured ones by 13% in the median and were mostly too high, most of all in the magnets Fe and FeSn, at 1.7 and 2.6 times the measured."}, "notes": ["BoltzTraP2 interpolated the bands from 1800 irreducible k-points. The sums over the Fermi surface are at 300 K, without spin–orbit coupling. The plasma frequency is Drude's, unscreened. All electrons are taken to have one mean free path λ, which isn't calculated. Correlations that make electrons heavier are left out."], "structure": {"cell": {"a": 3.954, "c": 11.895}, "sites": [["Mg", "2g", 0, 0, 0.3359], ["Pt", "1c", 0.5, 0.5, 0], ["Pt", "2e", 0, 0.5, 0.5], ["Pt", "2h", 0.5, 0.5, 0.3365], ["Pt", "4i", 0, 0.5, 0.1728], ["In", "1a", 0, 0, 0]], "relaxed_in": "r²SCAN", "starting_structure": "a calculated one from the Alexandria database"}, "values": {"plasma_frequency_eV": 5.03, "rms_fermi_velocity_1e5_m_per_s": 4.33, "resistivity_times_mean_free_path_1e-16_ohm_m2": 9.44, "lowest_plasma_frequency_eV": 4.1, "highest_plasma_frequency_eV": 5.44, "resistivity_times_mean_free_path_along_best_axis_1e-16_ohm_m2": 8.12, "resistivity_times_mean_free_path_along_worst_axis_1e-16_ohm_m2": 14.0}, "ground_state": {"method": "r²SCAN", "program": "dft", "energy_above_hull_meV_per_atom": 2, "magnetic_order": "none"}, "notes_on_the_results": {"notes": ["The plasma frequency is 5.44 eV in the ab plane and 4.10 along c, with a root mean square of 5.03. On their own k-mesh, these sums have 0.80 states per eV and atom at the Fermi level.", "The resistivity times λ is 8.12 × 10⁻¹⁶ Ω m² in the ab plane and 14.0 along c, with a harmonic mean of 9.44."]}, "run_times": {"this_property": ["r²SCAN single point with band energies (12 atoms, 256 k-points, bands at 56 k-points): 22 s on 4 vCPUs (AMD EPYC).", "r²SCAN single point with band energies, 10 runs (12 atoms, 256 k-points): from 11 s (bands at 126 k-points) to 26 s (bands at 600 k-points) on 16 vCPUs (AMD EPYC), summing to 3.4 min.", "BoltzTraP2, band interpolation and Boltzmann transport, 5 runs (12 atoms, 11 bands): from 6 s (56 irreducible k-points) to 33 s (1,800 irreducible k-points) on 4 vCPUs (AMD EPYC), summing to 66 s.", "Together these used 60 vCPU-minutes."]}}